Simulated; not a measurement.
{"formula": "Nb3Br8", "space_group": "R-3m", "property": "band gap and magnetic moments under pressure", "method": {"name": "r²SCAN+rVV10, from cells of slightly less and more volume with the shape and atoms relaxed, at 0 K", "program": "dft", "known_error": "In our tests of r²SCAN on nine mostly stiff crystals without moments, the gap's dE/d ln V was on average 1.0 eV from the measured one and its dE/dP 7 meV per GPa, though a soft crystal's error per GPa can be many times that, and those tests say nothing of a magnet's slopes."}, "notes": ["Its molecules, chains or layers are only weakly bound to one another, so the modulus, and any slope per GPa, is rough.", "The remaining notes are on the crystal's structure and ground state.", "r²SCAN+rVV10 can choose the wrong magnetic order, or give one to a crystal that really has none."], "caution": "Some of these results are doubtful; see the notes after them.", "structure": {"cell": {"a": 7.087, "c": 39.099}, "sites": [["Nb", "18h", 0.1343, 0.8657, 0.4154], ["Br", "6c", 0, 0, 0.2151], ["Br", "6c", 0, 0, 0.3648], ["Br", "18h", 0.1636, 0.8364, 0.9546], ["Br", "18h", 0.1666, 0.8334, 0.5398]], "relaxed_in": "r²SCAN+rVV10", "starting_structure": "a measured one from the Crystallography Open Database"}, "values": {"gap_slope_with_pressure_meV_per_GPa": -19.7, "gap_slope_with_log_volume_eV": 0.53, "least_direct_gap_slope_with_log_volume_eV": 0.91, "log_moment_slope_with_log_volume": 1.31, "hydrostatic_bulk_modulus_GPa": 26.8}, "ground_state": {"method": "r²SCAN+rVV10", "program": "dft", "energy_above_hull_meV_per_atom": 0, "band_gap_eV": 0.58, "magnetic_order": "antiferromagnetic"}, "notes_on_the_results": {"notes": ["With 2% less and more volume (steps of 0.02 in ln V), and the shape and atoms relaxed, in the same magnetic order, the pressure changes by +0.60 and −0.48 GPa, which is a bulk modulus of 26.8 GPa. Each 1% of volume changes a by 0.15% and c by 0.69%.", "The r²SCAN+rVV10 gap changes by −11 meV when squeezed and by +10 meV when stretched, so dE/d ln V is 0.53 eV and dE/dP is −19.7 meV per GPa.", "The least direct gap changes by −19 meV when squeezed and by +17 meV when stretched, so its dE/d ln V is 0.91 eV and its dE/dP is −33.8 meV per GPa.", "The integral of the spin density's size, which is 0.10 μB per atom, changes by −2.76% when squeezed and by +2.49% when stretched, so d ln m/d ln V is 1.31.", "A slope of under 1 eV in the volume is within the method's error, so even its sign is unsure.", "The remaining notes are on the crystal's structure and ground state.", "Where a spin is spread over several atoms, as here, the gap in r²SCAN+rVV10 was typically about half of HSE06's in our tests."]}, "run_times": {"this_property": ["r²SCAN+rVV10 relaxation in a fixed cell, 5 runs (22 atoms, 81 k-points, spin-polarised): from 22 s (3 steps) to 53 s (5 steps) on 16 vCPUs (AMD EPYC), summing to 2.7 min.", "r²SCAN+rVV10 single point with band energies, 3 runs (22 atoms, 81 k-points, bands at 10 k-points, spin-polarised): 11 to 19 s each on 16 vCPUs (AMD EPYC), summing to 42 s.", "Together these used 54 vCPU-minutes."]}}